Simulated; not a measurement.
{"formula": "Sr4RuO6", "space_group": "R-3c", "property": "phonon spectrum", "method": {"name": "harmonic phonons by finite displacements in r²SCAN", "program": "The DFT code for the forces and phonopy 4.13 for the interpolation, with our own scripts for the force constants and sums", "known_error": "In our tests of r²SCAN on magnetic insulators, mostly with a U, the highest optical frequency at Γ, without any longitudinal shift, was typically 1% from the measured one and at worst 35% (17 crystals), and the entropy, which lacks the spins' part, up to 22% too low (4)."}, "notes": ["The force constants are from frozen waves at 4 distinct wavevectors, on a superlattice that is at least 13 Å across.", "The LO–TO splitting is from Born charges and ε∞ found by perturbation theory with PBEsol+U, on the crystal as relaxed in PBEsol+U, with a U of 3.5 eV on Ru, so the longitudinal modes and the highest frequency are less sure than the rest.", "The sums over the modes are given whether or not the crystal survives to each temperature, and leave out anharmonicity, thermal expansion and the spins' part.", "An instability between the calculated wavevectors could be missed, as could a weak one to a uniform strain.", "The Debye temperature is that of a Debye spectrum with the same mean frequency, and can lie far from the usual one, which rests on the sound waves.", "The dispersion's lines are in the reciprocal axes of the conventional cell, and run from Γ up to the wave that doubles the primitive cell. A point with * is interpolated, which is least sure for the lowest branches, and can make a real mode imaginary. At ζ = 0 the longitudinal modes have their shift for that direction.", "Wavevectors q are in the reciprocal axes of the conventional cell.", "The remaining notes are on the crystal's structure and ground state.", "r²SCAN can choose the wrong magnetic order, or give one to a crystal that really has none."], "caution": "The crystal's structure or ground state is in some doubt; see the notes after the results.", "values": {"has_imaginary_modes": false, "highest_frequency_cm-1": 581, "optical_frequencies_at_gamma_cm-1": [85, 85, 106, 106, 109, 115, 115, 116, 120, 135, 135, 139, 147, 151, 151, 163, 163, 163, 166, 166, 172, 172, 187, 188, 188, 197, 220, 227, 242, 247, 260, 260, 290, 296, 296, 307, 307, 327, 327, 348, 348, 374, 374, 383, 383, 387, 398, 398, 401, 403, 403, 420, 438, 438, 445, 455, 475, 475, 489, 505, 505, 565, 581], "frequencies_at_zone_boundary_cm-1": {"q = (1/2, 0, 1/2)": [64, 64, 75, 75, 108, 108, 118, 118, 119, 119, 123, 123, 129, 129, 130, 130, 142, 142, 148, 148, 167, 167, 168, 168, 180, 180, 188, 188, 204, 204, 250, 250, 260, 260, 276, 276, 289, 289, 317, 317, 326, 326, 348, 348, 367, 367, 383, 383, 398, 398, 403, 403, 411, 411, 428, 428, 462, 462, 471, 471, 481, 481, 555, 555, 574, 574], "q = (0, 1/2, 1)": [75, 79, 95, 96, 98, 100, 100, 106, 106, 115, 121, 131, 133, 137, 137, 138, 142, 145, 147, 153, 160, 174, 175, 177, 180, 184, 193, 193, 195, 207, 216, 248, 250, 261, 264, 271, 288, 305, 308, 317, 324, 330, 333, 344, 350, 368, 380, 386, 389, 394, 396, 398, 417, 435, 437, 444, 460, 462, 463, 474, 487, 491, 545, 570, 572, 576], "q = (0, 0, 3/2)": [98, 98, 98, 98, 100, 100, 111, 111, 111, 111, 127, 127, 127, 127, 129, 129, 141, 141, 160, 160, 160, 160, 174, 174, 182, 182, 182, 182, 203, 203, 245, 245, 260, 260, 260, 260, 298, 298, 315, 315, 315, 315, 340, 340, 340, 340, 395, 395, 395, 395, 400, 400, 410, 410, 410, 410, 451, 451, 509, 509, 534, 534, 534, 534, 572, 572]}, "dispersion_cm-1": {"(ζ, 0, 0)": {"ζ = 0": [0, 0, 0, 85, 85, 106, 109, 110, 115, 115, 116, 120, 135, 136, 139, 147, 151, 151, 163, 163, 163, 166, 166, 172, 177, 187, 188, 197, 220, 227, 239, 242, 247, 260, 260, 290, 296, 296, 307, 317, 327, 337, 348, 348, 374, 374, 383, 383, 387, 398, 398, 401, 403, 406, 420, 438, 445, 455, 475, 475, 489, 490, 505, 565, 573, 581], "ζ = 3/4*": [76, 82, 85, 88, 104, 105, 105, 108, 113, 115, 119, 120, 123, 132, 139, 139, 140, 149, 151, 157, 158, 170, 171, 176, 178, 182, 186, 195, 205, 205, 222, 248, 253, 261, 267, 276, 285, 303, 311, 314, 325, 328, 336, 338, 341, 363, 386, 392, 395, 400, 402, 403, 411, 415, 423, 436, 451, 454, 474, 480, 509, 517, 536, 562, 569, 576], "ζ = 3/2": [75, 79, 95, 96, 98, 100, 100, 106, 106, 115, 121, 131, 133, 137, 137, 138, 142, 145, 147, 153, 160, 174, 175, 177, 180, 184, 193, 193, 195, 207, 216, 248, 250, 261, 264, 271, 288, 305, 308, 317, 324, 330, 333, 344, 350, 368, 380, 386, 389, 394, 396, 398, 417, 435, 437, 444, 460, 462, 463, 474, 487, 491, 545, 570, 572, 576]}, "(ζ, ζ, 0)": {"ζ = 0": [0, 0, 0, 85, 85, 106, 109, 110, 115, 115, 116, 120, 135, 136, 139, 147, 151, 151, 163, 163, 163, 166, 166, 172, 177, 187, 188, 197, 220, 227, 239, 242, 247, 260, 260, 290, 296, 296, 307, 317, 327, 337, 348, 348, 374, 374, 383, 383, 387, 398, 398, 401, 403, 406, 420, 438, 445, 455, 475, 475, 489, 490, 505, 565, 573, 581], "ζ = 1/3*": [62, 67, 79, 96, 100, 101, 107, 111, 114, 119, 121, 123, 128, 129, 134, 138, 141, 144, 151, 156, 164, 165, 174, 177, 179, 182, 193, 196, 203, 217, 220, 246, 253, 262, 264, 274, 289, 303, 309, 320, 323, 325, 341, 347, 353, 369, 379, 388, 391, 392, 396, 402, 420, 421, 432, 442, 453, 461, 466, 473, 486, 499, 534, 569, 571, 579], "ζ = 1/2": [75, 79, 95, 96, 98, 100, 100, 106, 106, 115, 121, 131, 133, 137, 137, 138, 142, 145, 147, 153, 160, 174, 175, 177, 180, 184, 193, 193, 195, 207, 216, 248, 250, 261, 264, 271, 288, 305, 308, 317, 324, 330, 333, 344, 350, 368, 380, 386, 389, 394, 396, 398, 417, 435, 437, 444, 460, 462, 463, 474, 487, 491, 545, 570, 572, 576]}, "(0, 0, ζ)": {"ζ = 0": [0, 0, 0, 85, 85, 106, 106, 109, 115, 115, 116, 121, 135, 135, 144, 147, 151, 151, 163, 163, 163, 166, 166, 172, 172, 187, 188, 188, 197, 220, 227, 245, 260, 260, 282, 290, 296, 296, 307, 307, 327, 327, 348, 348, 374, 374, 383, 383, 398, 398, 401, 403, 403, 419, 438, 438, 445, 455, 475, 475, 489, 505, 505, 553, 565, 581], "ζ = 3/4*": [66, 66, 89, 89, 98, 106, 106, 112, 114, 114, 114, 121, 126, 126, 137, 145, 146, 146, 158, 158, 164, 164, 174, 174, 174, 177, 187, 187, 192, 200, 248, 249, 263, 263, 271, 277, 277, 305, 309, 309, 328, 328, 338, 338, 353, 353, 391, 391, 401, 401, 404, 415, 415, 418, 422, 422, 449, 450, 476, 482, 482, 539, 539, 543, 572, 574], "ζ = 3/2": [98, 98, 98, 98, 100, 100, 111, 111, 111, 111, 127, 127, 127, 127, 129, 129, 141, 141, 160, 160, 160, 160, 174, 174, 182, 182, 182, 182, 203, 203, 245, 245, 260, 260, 260, 260, 298, 298, 315, 315, 315, 315, 340, 340, 340, 340, 395, 395, 395, 395, 400, 400, 410, 410, 410, 410, 451, 451, 509, 509, 534, 534, 534, 534, 572, 572]}}, "density_of_states": {"bin_width_cm-1": 40, "percent_of_modes": [0, 3, 13, 14, 13, 3, 8, 6, 8, 9, 7, 6, 3, 2, 4]}, "mean_frequency_cm-1": 275, "mean_frequency_by_element_cm-1": {"Sr": 146, "Ru": 248, "O": 365}, "debye_temperature_of_the_mean_frequency_K": 527, "widest_gap_cm-1": 0, "zero_point_energy_meV_per_atom": 51.1, "vibrational_free_energy_meV_per_atom": {"50 K": 51, "100 K": 49, "200 K": 37, "298 K": 16, "600 K": -86, "1000 K": -279}, "vibrational_entropy_J_per_K_mol_atoms": {"50 K": 1.6, "100 K": 6.4, "200 K": 16.2, "298 K": 24.0, "600 K": 39.9, "1000 K": 52.3}, "isochoric_heat_capacity_J_per_K_mol_atoms": {"50 K": 4.0, "100 K": 10.3, "200 K": 17.9, "298 K": 21.1, "600 K": 23.8, "1000 K": 24.5}, "isochoric_specific_heat_at_298_K_J_per_g_K": 0.424, "mean_on_site_force_constant_N_per_m": {"Sr": 130, "Ru": 475, "O": 138}, "rms_displacement_along_one_axis_at_298_K_Å": {"Sr": 0.079, "Ru": 0.058, "O": 0.085}, "rms_displacement_along_one_axis_at_0_K_Å": {"Sr": 0.039, "Ru": 0.03, "O": 0.058}, "rms_displacement_by_axis_at_298_K_Å": {"Sr": {"c": 0.076, "perpendicular to c": 0.08}, "Ru": {"c": 0.056, "perpendicular to c": 0.06}, "O": {"c": 0.08, "perpendicular to c": 0.088}}}, "structure": {"cell": {"a": 9.791, "c": 11.758}, "sites": [["Sr", "6a", 0, 0, 0.25], ["Sr", "18e", 0.3639, 0, 0.25], ["Ru", "6b", 0, 0, 0], ["O", "36f", 0.0275, 0.1842, 0.4018]], "relaxed_in": "r²SCAN", "starting_structure": "a calculated one from the Alexandria database"}, "ground_state": {"method": "r²SCAN", "program": "dft", "energy_above_hull_meV_per_atom": 0, "magnetic_order": "antiferromagnetic"}, "notes_on_the_results": {"notes": ["The optical frequencies at Γ are without the shift of the longitudinal modes, which takes none above the highest.", "The zone's boundary is listed only where a wave doubles the cell. The softest mode there has 77% of its kinetic energy on Sr, 13% on O and 11% on Ru, and moves the atoms mostly perpendicular to c. Sr moves furthest.", "The spectrum has no gap wider than 6 cm⁻¹.", "The forces are those of its calculated antiferromagnetic order at 0 K.", "The remaining notes are on the crystal's structure and ground state.", "Without a U, the gap in r²SCAN of a compound with moments on an open d shell can be several times too narrow.", "The ground state leaves out spin–orbit coupling, which is strong on Ru, and can change or remove the moments, and with them the order and any gap."]}, "run_times": {"this_property": ["r²SCAN single point, 57 runs (spin-polarised): from 18 s (22 atoms, 6×6×6 k-mesh) to 3.8 min (44 atoms, 108 k-points) on 16 vCPUs (AMD EPYC), summing to 2.6 h.", "PBEsol+U single point, 4 runs (22 atoms, spin-polarised): from 7 s to 16 s (both of those: 32 k-points) on 4 vCPUs (AMD EPYC), summing to 39 s.", "PBEsol+U single point (22 atoms, 128 k-points, spin-polarised): 12 s on 16 vCPUs (AMD EPYC).", "PBEsol+U search for the lowest filling of the orbitals, 2 runs (22 atoms, 3×3×3 k-mesh, spin-polarised, light settings): 12 s to 2.0 min each on 4 vCPUs (AMD EPYC).", "PBEsol+U relaxation (22 atoms, 32 k-points, spin-polarised, 5 steps): 9 s on 16 vCPUs (AMD EPYC).", "PBEsol+U single point with band energies, 2 runs (22 atoms, 128 k-points, spin-polarised): 12 s (bands at 13 k-points) and 26 s (bands at 55 k-points) on 16 vCPUs (AMD EPYC).", "PBEsol+U DFPT permittivity and Born charges with their ground state (22 atoms, 108 k-points, 144-point k-mesh for the field's response in a reduced basis, spin-polarised): 5.8 min on 16 vCPUs (AMD EPYC).", "phonopy, phonon spectrum and thermal properties from given force constants (22 atoms): 3 s on 4 vCPUs (AMD EPYC).", "phonopy, phonon density of states from given force constants (22 atoms): 2 s on 4 vCPUs (AMD EPYC).", "phonopy, phonon dispersion from given force constants (22 atoms): 2 s on 4 vCPUs (AMD EPYC).", "Together these used 43 vCPU-hours."]}}